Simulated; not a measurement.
{"formula": "C10H10Br4", "space_group": "P2_1/c", "property": "refractive index and optical absorption", "method": {"name": "r²SCAN+rVV10 by independent particles, moved to HSE06's gap, without excitons, local fields, phonons or spin–orbit coupling", "program": "dft", "known_error": "In our tests on three crystals of molecules or rare-gas atoms the refractive index was 6 to 9% too high, partly because their relaxed cells are denser than the measured ones."}, "notes": ["Local fields, which are strong in a molecule or a molecular ion, would lower the index most along its bonds, and can halve the birefringence.", "The onsets rest on HSE06's gap, which is too narrow in such crystals, and leave out excitons, which lower a real edge and so take back much of that error, or reverse it. In our two tests, that gap lay 0.3 and 0.4 eV above the measured edge of absorption.", "Coordinates of k are in the reciprocal axes of the conventional cell.", "The remaining notes are on the crystal's structure and ground state.", "In a crystal of molecules, the gap in r²SCAN+rVV10 was typically 35 to 45% narrower than by G₀W₀ in our tests."], "values": {"refractive_index_at_long_wavelengths": 1.89, "electronic_permittivity": 3.56, "refractive_index_at_589_nm": 1.95, "refractive_index_at_589_nm_by_polarisation": {"at 15° from c": 1.8, "at 28° from a": 1.92, "along b": 2.12}, "birefringence_at_long_wavelengths": 0.262, "birefringence_at_589_nm": 0.312, "abbe_number": 18, "onset_of_direct_absorption_at_1_per_μm_eV": 3.94, "onset_above_band_gap_eV": 0.13, "onset_of_direct_absorption_at_10_per_μm_eV": 4.08, "direct_absorption_at_589_nm_per_μm": 0, "efficiency_of_an_ideal_solar_cell_0.5_μm_thick_by_direct_absorption_percent": 0.0}, "structure": {"cell": {"a": 6.783, "b": 9.87, "c": 9.023, "beta": 103.27}, "sites": [["C", "4e", 0.0501, 0.0891, 0.1251], ["C", "4e", 0.1139, 0.1822, 0.2564], ["C", "4e", 0.1471, 0.589, 0.4679], ["C", "4e", 0.1921, 0.5007, 0.5915], ["C", "4e", 0.3117, 0.675, 0.4359], ["H", "4e", -0.0087, 0.232, 0.2939], ["H", "4e", 0.2181, 0.1351, 0.3521], ["H", "4e", 0.3116, 0.6837, 0.3158], ["H", "4e", 0.3443, 0.5006, 0.6636], ["H", "4e", 0.4601, 0.6438, 0.5007], ["Br", "4e", 0.2768, 0.1656, 0.6998], ["Br", "4e", 0.2877, 0.6344, 0.0023]], "relaxed_in": "r²SCAN+rVV10", "starting_structure": "a measured one from the Crystallography Open Database"}, "ground_state": {"method": "r²SCAN+rVV10", "program": "dft", "energy_above_hull_meV_per_atom": 103, "magnetic_order": "none"}, "notes_on_the_results": {"notes": ["Every transition is moved up by 0.73 eV, which makes the least direct gap 3.92 eV, as in HSE06. The band gap in HSE06 is 3.81 eV, and without phonons nothing is absorbed between the two.", "The transition across r²SCAN+rVV10's least direct gap, at the zone-boundary point k = (0.5, 0, 0), is weak: its Kane energy 2|p|²/m is 0.07 eV, as a mean over polarisations. The first transition at that point whose mean Kane energy is 1 eV or more lies 0.17 eV higher.", "Some polarisation reaches 1 per μm at 3.93 eV, and at 4.06 eV all of them do, a spread of 0.13 eV. The first polarisation lies along b and the last at 3° from c, 90° apart.", "Up to 11 eV, the mean ε₂, smoothed by 0.1 eV, has peaks of 4.2 at 4.4 eV, 2.3 at 7.8 eV and 3.3 at 8.8 eV."]}, "run_times": {"this_property": ["HSE06 single point with band energies (48 atoms, 12 k-points, bands at 6 k-points): 21 s on 16 vCPUs (AMD EPYC).", "r²SCAN+rVV10 single point with independent-particle optics (48 atoms, 36 k-points, 210 bands, k·p interpolation between the k-points): 37 s on 16 vCPUs (AMD EPYC).", "r²SCAN+rVV10 single point with independent-particle optics (48 atoms, 36 k-points, 1 k-point for the optics, 72 empty bands): 22 s on 16 vCPUs (AMD EPYC).", "Together these used 21 vCPU-minutes."]}}